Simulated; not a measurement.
{"formula": "Ti4NbCo3", "space_group": "Pmmm", "property": "magnetocrystalline anisotropy and orbital moments", "method": {"name": "r²SCAN with spin–orbit coupling, in the projected form, by second variation, summed by tetrahedra", "program": "dft", "known_error": "On 20 ferromagnetic metals in our tests, given their measured structures and orders, it had the measured easy direction for 16 and the anisotropy constant within a factor of two for 10, but another order can reverse its sign. r²SCAN has no unique form for spins that can tilt. On 60 random magnets with small cells, in the DFT code but with smearing, older PAW data and coarser k-meshes, the spin–orbit part in its multicollinear form, which we trust less, differed from the projected form's by a median of 21%, and had the other sign for 6. In the projected form, second variation came within 10% of self-consistent runs for 56 of the 58 of those that had both."}, "notes": ["The anisotropy is for 0 K, and includes the dipolar energy. We haven't tested the orbital moments against measurements.", "An element's sites are numbered as they come in the structure.", "The remaining notes are on the crystal's structure and ground state.", "r²SCAN puts the magnetic metals Cr, Fe and Co too low in energy beside many of their compounds, so one that has been made can seem unstable, most of all where that element is among its competing phases.", "r²SCAN can give a metal moments that are too large, or that the real one lacks, and can choose the wrong order."], "values": {"anisotropy_constant_MJ_per_m3": 0.051, "anisotropy_energy_meV_per_magnetic_atom": 0.012, "easy_axis": "b", "hard_axis": "a", "direction_is_clear_of_the_k_point_error": true, "spin_magnetisation_T": 0.15, "orbital_moments_μB": {"spins along b": {"Ti1": -0.012, "Ti2": -0.013, "Ti3": -0.013, "Co1": 0.044, "Co2": 0.044}, "spins along c": {"Ti1": -0.009, "Ti2": -0.014, "Ti3": -0.015, "Co1": 0.045, "Co2": 0.044}}}, "structure": {"cell": {"a": 3.022, "b": 4.308, "c": 8.757}, "sites": [["Ti", "1a", 0, 0, 0], ["Ti", "1c", 0, 0, 0.5], ["Ti", "2r", 0, 0.5, 0.2643], ["Nb", "1f", 0.5, 0.5, 0], ["Co", "1h", 0.5, 0.5, 0.5], ["Co", "2s", 0.5, 0, 0.2615]], "relaxed_in": "r²SCAN", "starting_structure": "a calculated one from the Alexandria database"}, "ground_state": {"method": "r²SCAN", "program": "dft", "energy_above_hull_meV_per_atom": 84, "magnetic_order": "ferromagnetic"}, "notes_on_the_results": {"notes": ["Spin–orbit coupling is added to the collinear state by second variation. In r²SCAN the spin moments within atomic spheres are Ti1 −0.25, Ti2 −0.38, Ti3 −0.35, Co1 1.40, Co2 1.28 μB. The magnetic atoms are taken to be those of Co1 and Co2.", "The easiest direction is b. Spins along c cost 0.0122 meV per magnetic atom more, and along a, the hardest, 0.0317. The barrier between the first two is K = 0.051 MJ/m³, to within about 0.011 from the k-points and how they are summed.", "In meV per magnetic atom, the energy along c less that along b is made of +0.0112 from spin–orbit coupling in second variation with smearing, −0.0003 from removing the smearing and +0.0013 from the dipolar fields between the atoms (without a sample's shape). Half the change in each element's spin–orbit energy is Ti −0.0052, Nb +0.0115, Co +0.0049. That splits what two elements cause together equally between them, and would add up to the first part if second order were exact.", "Orbital moments are means over a site's atoms, projected on orthogonalised (Löwdin) atomic orbitals, in second variation, and positive where parallel to the atom's spin.", "The anisotropy field 2|K|/M would be 0.85 T and the hardness 1.68, but no field, magnetic hardness or energy product is given as a value where μ₀M is under 0.2 T.", "The dipolar part is summed over the spin density of the run without spin–orbit coupling. It leaves out each atom's field on itself, taking an atom to be all the points that lie nearest to it.", "In its projected form, r²SCAN sees the spin density only along the direction that is being tested, so a tilt of the spins away from that direction has no exchange field.", "The finest k-mesh has 3,920 points. The directions' energies are summed on it by tetrahedra, which have no smearing but converge more slowly with the k-mesh. The density, the spin and orbital moments and the elements' shares have a Gaussian smearing of 0.1 eV. The PAW data and the cutoff, of 561 eV, are the defaults of the DFT code."]}, "run_times": {"this_property": ["r²SCAN single point (8 atoms, 490 k-points, spin-polarised): 47 s on 4 vCPUs (Intel Xeon).", "NumPy and SciPy, dipolar sum over the spin density: 5 s on 4 vCPUs (Intel Xeon).", "r²SCAN single point with force-theorem magnetic anisotropy, continued from the converged state (8 atoms, 490 k-points, 3,920-point k-mesh for the non-self-consistent bands, spin-polarised): 5.8 min on 4 vCPUs (Intel Xeon).", "Together these used 27 vCPU-minutes."]}}